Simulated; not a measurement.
{"formula": "Ba(N3)2", "space_group": "P2_1/m", "property": "point defect", "of": {"defect": "S on N's site", "site": ["N", "2e", 0.7752, 0.25, 0.5813]}, "method": {"name": "HSE06 supercell at one k-point, with the atoms held where r²SCAN left them after a search in PBEsol, and corrected for its size", "program": "VASP 6.6.1, with our DFT code for the band gap and the permittivities, and pydefect 0.10.1 for the correction"}, "notes": ["Only the nearest neighbours are listed, so longer bonds may be left out.", "The remaining notes are on the crystal's structure and ground state.", "r²SCAN makes azides too stable beside N₂. So an azide can seem stable though the real one would release energy by giving off N₂.", "The gap in r²SCAN is typically 20 to 30% too narrow, by our tests."], "caution": "Some of these results are doubtful; see the notes after them.", "structure": {"cell": {"a": 5.451, "b": 4.389, "c": 9.632, "beta": 99.26}, "sites": [["Ba", "2e", 0.1723, 0.25, 0.2174], ["N", "2e", 0.1384, 0.25, 0.9033], ["N", "2e", 0.3506, 0.25, 0.8923], ["N", "2e", 0.5613, 0.25, 0.8838], ["N", "2e", 0.709, 0.25, 0.3342], ["N", "2e", 0.7423, 0.25, 0.4576], ["N", "2e", 0.7752, 0.25, 0.5813]], "relaxed_in": "r²SCAN", "starting_structure": "a measured one from the Crystallography Open Database"}, "values": {"host_band_gap_eV": 5.09, "stable_charges": null, "transition_levels": [{"charges": "+1/0", "above_valence_band_eV": 2.14, "below_conduction_band_eV": 2.95}, {"charges": "0/-1", "above_valence_band_eV": 2.93, "below_conduction_band_eV": 2.16}, {"charges": "-1/-3", "above_valence_band_eV": null, "below_conduction_band_eV": null}]}, "ground_state": {"method": "r²SCAN", "program": "our DFT code", "energy_above_hull_meV_per_atom": 65, "magnetic_order": "none"}, "notes_on_the_results": {"notes": ["Charges from +1 to −3 were calculated, in a supercell of 56 atoms whose images lie 10.3 Å apart. There, at one mean-value k-point, away from Γ, VASP relaxed 20 defect structures with PBEsol, and then, with r²SCAN, the best at each charge that the defect held. A relaxation stops, often at its first step in the second functional, once it is predicted to gain under 4 meV more in the first or 8 meV in the second, and that gain is counted. One that runs out of steps may have up to 50 meV left. The size correction (after Kumagai and Oba) uses a static permittivity of 5.3 to 8.1 by axis. Of three sites it is on the one that is lowest at a charge of +1, by 0.28 and 2.01 eV in PBEsol. Its other charges were started only there, and on another site its levels may differ. Of the six sites that N has, only three were calculated.", "VASP then ran HSE06 on five of the defect's structures and on the perfect cell, with the atoms held. Those are the states that were stable in r²SCAN or might become so, and the hybrid hasn't tested any other charge. The valence-band top is the perfect cell's highest level, moved by r²SCAN's step from its k-point to the true top, and the gap of 5.1 eV is HSE06's by our DFT code.", "The study in r²SCAN has these doubts. At a charge of −3, but for the move of the conduction-band bottom to HSE06's, electrons are bound hardly more deeply than in the perfect crystal, if at all, and may lie on the host. So that charge isn't counted. Whether a charge more negative than −1 is stable isn't known, since that turns on an energy that this method can't give. The hybrid ran only on its structures, so a level beside a charge of −3 isn't settled here either.", "As the Fermi level rises through the gap, the defect's charge seems to go from +1 to 0, then −1, then −3. (+1/0) lies 2.14 eV above the valence-band top and 2.95 eV below the conduction-band bottom. (0/−1) lies 2.93 eV above the valence-band top and 2.16 eV below the conduction-band bottom. (−1/−3) isn't settled, and came out 4.86 eV above the valence-band top and 0.23 eV below the conduction-band bottom. It takes more than one electron at once (negative U), and there the charge −2 lies 0.25 eV higher.", "Counting from the valence-band top, the study from r²SCAN's energies, in the same gap, has (+1/0) at 2.08 eV; (0/−1) at 2.72 eV; (−1/−3) at 4.81 eV. Not all of that study's levels are settled.", "At a charge of +1, it has 1 N at 1.55 Å, where N had 1 N at 1.18 Å, and lies 0.8 Å off the site. At a charge of 0, with one unpaired electron and 93% of the atoms' spin on two N and one S, it has 1 N at 1.73 Å, where N had 1 N at 1.18 Å, and lies 0.7 Å off the site. At a charge of −1, it has 1 N at 2.34 Å, where N had 1 N at 1.18 Å, and lies 0.8 Å off the site, and one N atom has moved 1.1 Å away from the defect's site. At a charge of −3, it has 1 N at 2.15 Å, where N had 1 N at 1.18 Å, and lies 0.7 Å off the site, and one N atom has moved 0.9 Å away from the defect's site.", "At a charge of −1, HSE06 leaves a force of 1.2 eV/Å, net of any in the perfect cell, on an atom, so that state might gain up to some tenths of an eV by relaxing.", "That near the conduction-band bottom, and at so high a charge, (−1/−3) may not lie in the gap at all, given the error of the correction for the cell's size.", "HSE06 often makes so wide a gap too narrow, by a few tenths of an eV or, in the widest, by over 2 eV, so levels may lie further from one edge or both than is given, and one just inside the true gap may be missed."], "on_the_method": {"known_error": "Twenty donors' levels were 0.13 eV from measured ones on average, but the eight deeper than 0.1 eV were 0.3 off and the worst 1.2."}}, "run_times": {"this_property": ["Our DFT code, r²SCAN single point (14 atoms, 48 k-points): 8 s on 4 vCPUs (AMD EPYC).", "Our DFT code, HSE06 single point with band energies (14 atoms, 24 k-points, bands at 1 k-point): 43 s on 16 vCPUs (AMD EPYC).", "Our DFT code, r²SCAN single point with band energies (14 atoms, 105 k-points, bands at 4 k-points): 11 s on 4 vCPUs (AMD EPYC).", "Our DFT code, r²SCAN DFPT Γ-point phonons, permittivity and Born charges with their ground state (14 atoms, 48 k-points, further k-points of its own for the field's response): 17 s on 16 vCPUs (AMD EPYC).", "pydefect, finite-size charge corrections, 26 runs: 2 to 3 s each on 4 vCPUs, summing to 64 s.", "Its runs, timed or not, include those on the perfect crystal, and the semilocal search for the defect's structures."]}}